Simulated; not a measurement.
{"formula": "LiNpTiS4", "space_group": "Imma", "property": "Bader charges", "method": {"name": "r²SCAN, with Bader's analysis of the density", "program": "our DFT code", "known_error": "In our tests on over 100 crystals, our DFT code's and VASP's mean charges of an element differed by 0.01 e in the median, and by about 0.3 e at most, in perchlorates, where our DFT code's match a calculation with all the electrons."}, "notes": ["A Bader charge is not an oxidation state: in a salt it's usually smaller, and in an alloy it also counts how the atoms share the space.", "Our own script averages the atoms' charges, and gives any maximum of the density on a bond between two like atoms of a non-metal or metalloid to those atoms.", "Electrons between the atoms, as in an electride, count as an atom's unless the density has a maximum there.", "The values leave out spin–orbit coupling.", "The remaining notes are on the crystal's structure and ground state.", "A partly filled 5f shell has several states in r²SCAN, and a calculation can end in one that is up to 0.1 eV per atom above the lowest, with another gap and another ranking of the magnetic orders.", "The ground state's moments on neptunium are the spins alone, without the orbital moments that spin–orbit coupling brings. The real moments on neptunium, and their order, may be quite different, or they may vanish.", "r²SCAN puts the filled 5f levels of neptunium too high and the empty ones too low, which can close a gap, and then makes its magnetic order unreliable.", "Without a U, r²SCAN can turn an insulating sulfide or selenide with moments into a metal, as r²SCAN did GaV₄S₈ in our tests, though most such metals had no gap in HSE06 either.", "r²SCAN can give a metal moments that are too large, or that the real one lacks, and can choose the wrong order."], "values": {"mean_charges_e": {"Li": 0.9, "Np": 1.95, "Ti": 1.84, "S": -1.17}, "mean_basin_volumes_Å3": {"Li": 4.1, "Np": 19.8, "Ti": 9.3, "S": 30.4}}, "structure": {"cell": {"a": 7.211, "b": 8.009, "c": 10.732}, "sites": [["Li", "4e", 0, 0.25, 0.6328], ["Np", "4a", 0, 0, 0], ["Ti", "4c", 0.25, 0.25, 0.25], ["S", "8h", 0, 0.0358, 0.2537], ["S", "8i", 0.2538, 0.25, 0.0207]], "relaxed_in": "r²SCAN", "starting_structure": "a calculated one from the Alexandria database"}, "ground_state": {"method": "r²SCAN", "program": "our DFT code", "energy_above_hull_meV_per_atom": 52, "magnetic_order": "ferromagnetic"}, "notes_on_the_results": {"notes": ["The remaining notes are on the crystal's structure and ground state.", "Spin–orbit coupling takes the ground state's density of states at the Fermi level from 0.26 to 0.34 per eV per atom."]}, "run_times": {"this_property": ["Our DFT code, r²SCAN single point with Bader charges (14 atoms, 288 k-points, spin-polarised): 67 s on 16 vCPUs (Intel Xeon)."]}}